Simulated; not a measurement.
{"formula": "MgFeF5", "space_group": "C2/c", "property": "band gap and magnetic moments under pressure", "method": {"name": "r²SCAN+U (U = 2.5 eV on Fe), from cells of slightly less and more volume with the shape and atoms relaxed, at 0 K", "program": "dft", "known_error": "In our tests of r²SCAN on nine mostly stiff crystals without moments, the gap's dE/d ln V was on average 1.0 eV from the measured one and its dE/dP 7 meV per GPa, though a soft crystal's error per GPa can be many times that, and those tests say nothing of a magnet's slopes."}, "notes": ["The remaining notes are on the crystal's structure and ground state.", "In our tests on five chlorides and bromides, the gap in r²SCAN with a U was up to 1.5 eV too narrow. We have tested no fluoride, whose gap may be several eV too narrow.", "r²SCAN+U can choose the wrong magnetic order, or give one to a crystal that really has none."], "caution": "Some of these results are doubtful; see the notes after them.", "structure": {"cell": {"a": 8.471, "b": 6.111, "c": 7.418, "beta": 116.46}, "sites": [["Mg", "4e", 0, 0.4712, 0.25], ["Fe", "4a", 0, 0, 0], ["F", "4e", 0, 0.1227, 0.25], ["F", "8f", 0.0229, 0.304, 0.952], ["F", "8f", 0.2476, 0.0396, 0.6364]], "relaxed_in": "r²SCAN+U (U = 2.5 eV on Fe)", "starting_structure": "a calculated one from the Materials Project"}, "values": {"gap_slope_with_pressure_meV_per_GPa": null, "gap_slope_with_log_volume_eV": null, "least_direct_gap_slope_with_log_volume_eV": null, "log_moment_slope_with_log_volume": null, "hydrostatic_bulk_modulus_GPa": null}, "ground_state": {"method": "r²SCAN+U", "program": "dft", "energy_above_hull_meV_per_atom": 61, "band_gap_eV": 3.72, "magnetic_order": "antiferromagnetic"}, "notes_on_the_results": {"notes": ["Under pressure the cell has a strain that costs next to nothing, so no slope is given.", "Its elastic constants didn't settle whether the structure is mechanically stable, and these results are for it with its symmetry kept."]}, "run_times": {"this_property": ["r²SCAN+U relaxation in a fixed cell, 7 runs (28 atoms, 120 k-points, spin-polarised): from 50 s (4 steps) to 80 s (5 steps) on 16 vCPUs (AMD EPYC), summing to 7.7 min."]}}